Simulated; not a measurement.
{"formula": "Au2GaAl6", "space_group": "Immm", "property": "relaxed structure and formation energy", "method": {"name": "r²SCAN", "program": "our DFT code", "known_error": "On alloys and other crystals with few anions or none in our tests, it missed measured formation enthalpies by 0.05 eV per atom and volumes by 1.5% on average. Its competing phases and elements may have used one too. Put on one zero, their energies agreed within 0.13 meV per atom in nine of ten, but about one magnetic run in fifty ended in another state."}, "notes": ["A learned potential took the relaxation's first steps, and DFT finished it. No distortion of lower symmetry was looked for, except any that an order of spins or orbitals brings, so the crystal may be unstable against one.", "The values with spin–orbit coupling rest on a further run, with no atom moved. All the others leave it out. In our tests on six compounds, our DFT code and VASP differed by 0.01 eV per atom on average in the coupling's effect on the formation energy.", "The hull is built from a list of measured and predicted phases of these elements, in the same method. Most of those were relaxed by a learned potential and then loosely by DFT, which in a few left the potential's cell as it was.", "In our tests the cohesive energies of 22 transition metals missed by 0.4 eV per atom on average, and a compound carries its elements' errors in proportion.", "The states at the Fermi level are averaged over about 0.1 eV.", "A label such as Al1 counts that element's sites, in the structure's order.", "The formation energy is relative to fcc Au, α-Ga and fcc Al.", "Our list of phases has no other structure of this formula, so none was compared."], "values": {"formation_energy_eV_per_atom": -0.327, "energy_above_hull_meV_per_atom": 0, "cohesive_energy_eV_per_atom": 3.8, "band_gap_eV": 0.0, "states_at_fermi_level_per_eV_per_atom": 0.18, "unenhanced_sommerfeld_coefficient_mJ_per_K2_per_mol_of_atoms": 0.43, "density_g_per_cm3": 6.39, "volume_Å3_per_atom": 18.08, "magnetic_order": "none", "formation_energy_with_spin_orbit_eV_per_atom": -0.359, "band_gap_with_spin_orbit_eV": 0.0, "states_at_fermi_level_with_spin_orbit_per_eV_per_atom": 0.18, "dimensions_of_bonding": 3, "is_polar": false, "nearest_neighbours_Å": {"Au–Al": 2.58, "Ga–Al": 2.61}, "neighbours": {"Au": "8 Al (2 at 2.58, 2 at 2.59 and 4 at 2.60 Å) [cube]", "Ga": "8 Al (4 at 2.61 and 4 at 2.63 Å) [cube]", "Al1": "2 Au at 2.58 Å, 2 Ga at 2.61 Å and 6 Al (1 at 2.95, 1 at 3.00 and 4 at 3.04 Å)", "Al2": "3 Au (1 at 2.59 and 2 at 2.60 Å), 1 Ga at 2.63 Å and 6 Al at 2.96 to 3.04 Å"}, "lowest_mixture_of_other_formulas": [{"formula": "AuAl2", "space_group": "Fm-3m", "share_of_atoms": 0.667, "formation_energy_eV_per_atom": -0.483, "structure_is_from": "the Materials Project"}, {"formula": "Al", "share_of_atoms": 0.222}, {"formula": "Ga", "share_of_atoms": 0.111}], "energy_above_that_mixture_meV_per_atom": -6}, "structure": {"cell": {"a": 4.278, "b": 5.952, "c": 12.777}, "sites": [["Au", "4i", 0, 0, 0.3343], ["Ga", "2a", 0, 0, 0], ["Al", "4h", 0, 0.2476, 0.5], ["Al", "8l", 0, 0.2516, 0.169]], "relaxed_in": "r²SCAN", "before_relaxation": {"source": "a guess, made by putting other elements into another crystal's structure, and relaxing or resizing it with learned potentials", "space_group": "Immm", "cell": {"a": 4.294, "b": 6, "c": 12.739}, "sites": [["Au", "4i", 0, 0, 0.3348], ["Ga", "2a", 0, 0, 0], ["Al", "4h", 0, 0.247, 0.5], ["Al", "8l", 0, 0.2545, 0.1702]]}}, "notes_on_the_results": {"notes": ["The relaxed crystal is itself among the listed phases, one built by analogy with a form of PtAu₂Al₆.", "No moments survive from a start with parallel spins."]}, "run_times": {"relaxation_and_ground_state": ["The learned potential PET-MAD, first guess at the structure, which DFT may not use (9 atoms): 14 s on 4 vCPUs (AMD EPYC).", "Our DFT code, r²SCAN single point, 4 runs (9 atoms): from 8 s (192 k-points, light settings) to 14 s (540 k-points) on 4 vCPUs (AMD EPYC), summing to 43 s.", "Our DFT code, r²SCAN relaxation, 2 runs (9 atoms): 8 s (240 k-points, 5 steps) and 12 s (540 k-points, 4 steps) on 16 vCPUs (AMD EPYC).", "Our DFT code, r²SCAN single point with band energies (9 atoms, 243 k-points, bands at 210 k-points): 15 s on 16 vCPUs (AMD EPYC).", "Our DFT code, r²SCAN single point with density of states (9 atoms, 135 k-points, 1,080-point k-mesh for the density of states): 7 s on 16 vCPUs (AMD EPYC).", "Our DFT code, r²SCAN+SOC single point with density of states (9 atoms, 135 k-points, 1,080-point k-mesh for the density of states): 26 s on 16 vCPUs (AMD EPYC).", "Together these used 22 vCPU-minutes."]}}